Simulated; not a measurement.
{"formula": "La4AsTe2Se", "space_group": "P2/m", "property": "orbital make-up of the electronic states", "method": {"name": "r²SCAN+rVV10, with Löwdin's projections of the states", "program": "our DFT code", "known_error": "In our tests on 61 crystals, our DFT code and VASP agreed within 0.05 eV on a centre and 1 point on a share nine times in ten, but another choice of orbitals often changes a share by 10 to 60% of itself, and typically moves a centre by 0.1 eV, or by 0.3 for an early metal's d and 0.7 for a metal's p."}, "notes": ["Our DFT code projects the states on free atoms' orbitals, made orthogonal by Löwdin's method, and our own script averages over energy, so counts and shares are approximate.", "A shell's centre is the mean energy of the middle 80% of its filled states, over all its element's atoms, and its marks are the means around their 10% and 90% points. Its count includes its share of the bonds, so a formally empty shell has one too.", "Energies are from the Fermi level, and states are counted down to −12 eV, or −17 for La 5d, As 4s, As 4p, Te 5s, Te 5p and Se 4p. A shell may have gaps between its marks, so its centre is a mean and needn't be a level. Weight in a distant band can pull a mark far out, and the centre too.", "Densities of states are of both spins, and are converged to about 5%, except beside narrow peaks and in dips. Those at the Fermi level are averaged over about 0.1 eV, so beside a steep edge they take in its tail.", "The rest of the states lies in shells that aren't named, such as most elements' outer s, or in no orbital, as between the atoms. Most metals' empty p shells aren't projected on, so their neighbours' counts and shares take in part of that weight.", "The d shell of La is wide enough to take in part of the neighbours' states, so its weight in the filled states and at the Fermi level can be too high.", "The f shell of La is empty in the free atom, so its count is mixed in from other states, and its weight in the filled states and at the Fermi level depends much on the projection.", "These states are calculated without spin–orbit coupling, which would split Se 4p and Te 5p."], "values": {"filled_shells": {"La 5d": {"electrons_per_atom": 2.1, "centre_eV": null, "lower_mark_eV": null, "upper_mark_eV": -0.3}, "La 4f": {"electrons_per_atom": 0.2, "centre_eV": -2.23, "lower_mark_eV": -4.4, "upper_mark_eV": -0.2}, "As 4s": {"electrons_per_atom": 1.4, "centre_eV": -10.71, "lower_mark_eV": -10.8, "upper_mark_eV": -10.6}, "As 4p": {"electrons_per_atom": 3.7, "centre_eV": -2.78, "lower_mark_eV": -3.7, "upper_mark_eV": -2.4}, "Te 5s": {"electrons_per_atom": 1.6, "centre_eV": -12.04, "lower_mark_eV": -12.2, "upper_mark_eV": -11.9}, "Te 5p": {"electrons_per_atom": 4.4, "centre_eV": -3.74, "lower_mark_eV": -4.7, "upper_mark_eV": -2.8}, "Se 4p": {"electrons_per_atom": 4.4, "centre_eV": -4.46, "lower_mark_eV": -5.0, "upper_mark_eV": -3.6}}, "states_at_the_fermi_level_per_eV_per_atom": 0.46, "mean_states_per_eV_per_atom_in_ranges_from_the_fermi_level": {"−1.5 to 0 eV": 0.25, "−0.3 to 0 eV": 0.41, "0 to 0.3 eV": 0.48, "0 to 1.5 eV": 1.34}, "shares_at_the_fermi_level_percent": {"La 5d": 74, "La 4f": 15, "Te 5p": 4, "As 4p": 2, "Se 4p": 1, "the rest": 5}, "states_at_the_fermi_level_per_eV_per_atom_of_its_element": {"La 5d": 0.69, "La 4f": 0.14, "As 4s": 0.003, "As 4p": 0.057, "Te 5s": 0.002, "Te 5p": 0.069, "Se 4p": 0.042}}, "structure": {"cell": {"a": 7.647, "b": 4.412, "c": 7.826, "beta": 108.92}, "sites": [["La", "2m", 0.2549, 0, 0.7769], ["La", "2n", 0.2367, 0.5, 0.2219], ["As", "1a", 0, 0, 0], ["Te", "1f", 0, 0.5, 0.5], ["Te", "1g", 0.5, 0, 0.5], ["Se", "1e", 0.5, 0.5, 0]], "relaxed_in": "r²SCAN+rVV10", "starting_structure": "a calculated one from the Alexandria database"}, "ground_state": {"method": "r²SCAN+rVV10", "program": "our DFT code", "energy_above_hull_meV_per_atom": 0, "magnetic_order": "none"}, "notes_on_the_results": {"notes": ["Part of La 5d lies far down, among the s bands, which pull its lower mark down to −8.4 eV, and can pull its centre too, which comes out at −3.01 eV, so neither is given as a value.", "Within 1.5 eV of the Fermi level the density of states, per eV and atom and averaged over about 0.1 eV, is highest (6.53) at the upper end of that range. Unaveraged, it is under 0.002, as in a gap or a very light band, from about −1.97 to −1.42 eV."]}, "run_times": {"this_property": ["Our DFT code, r²SCAN+rVV10 single point with density of states (8 atoms, 200 k-points, 1,215-point k-mesh for the density of states): 41 s on 16 vCPUs (AMD EPYC)."]}}